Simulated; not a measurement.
{"material": "amorphous Si₅₀B₃₀P₂₀ oxide", "nominal_atomic_percent": {"B": 10.17, "O": 66.1, "P": 6.78, "Si": 16.95}, "how_its_cells_were_made": "The learned potential PET-MAD-S 1.6 cooled 6 melts of about 100 atoms (starting temperature 4200 to 4500 K) at 120 K/ps, with its pressure corrected to DFT's, to 45% of their starting temperature, and then to 300 K in a few ps. VASP, in r²SCAN+rVV10 without spin, then relaxed each glass's atoms and volume at 0 K. Springs kept the hot anions from pairing. So fast a quench leaves more disorder than a real glass has, and the composition may really crystallise or unmix.", "cell": "Number 4 of 6. One cell's values scatter about the glass's.", "atoms_in_the_cell": {"B": 10, "O": 64, "P": 6, "Si": 17}, "structure": {"method": "A learned potential's quench, last relaxed in r²SCAN+rVV10 by our DFT code.", "cubic_cell_side_angstrom": 10.812, "positions_angstrom": {"B": [[6.96, 3.2, 6.61], [8.35, 0.53, 8.22], [0.43, 3.47, 2.31], [4.52, 9.09, 1.99], [9.79, 3.06, 10.41], [2.04, 2.45, 6.43], [5.82, 0.21, 8.36], [3.87, 5.27, 1.61], [1.57, 5.12, 0.67], [7.2, 1.49, 0.94]], "O": [[5.76, 9.0, 10.19], [6.1, 10.79, 3.92], [0.02, 2.15, 2.4], [9.77, 3.55, 9.13], [9.1, 1.12, 7.27], [10.44, 4.93, 5.84], [3.33, 2.19, 10.69], [10.58, 7.57, 6.05], [10.44, 8.98, 3.99], [0.44, 9.99, 7.77], [1.18, 6.92, 4.01], [7.14, 8.68, 5.09], [3.96, 10.04, 2.79], [1.61, 3.32, 5.51], [7.74, 8.2, 8.68], [2.61, 5.67, 1.52], [10.22, 1.79, 10.7], [4.38, 4.23, 0.78], [2.0, 0.82, 8.96], [5.43, 7.14, 8.21], [6.43, 0.39, 0.66], [0.97, 3.93, 1.17], [7.0, 5.26, 1.38], [9.15, 3.79, 0.6], [2.33, 4.52, 10.17], [7.33, 2.28, 5.7], [3.38, 7.69, 6.62], [2.9, 10.3, 7.14], [3.72, 8.32, 1.18], [7.92, 3.91, 7.27], [8.27, 6.39, 5.61], [1.29, 1.3, 6.65], [3.12, 8.25, 9.48], [10.37, 10.52, 1.72], [8.13, 9.12, 0.32], [10.14, 8.11, 9.86], [4.33, 9.53, 5.12], [9.93, 2.45, 5.13], [4.8, 5.82, 2.45], [6.38, 4.13, 3.59], [7.01, 0.89, 8.37], [8.34, 1.35, 1.67], [6.89, 6.64, 3.4], [3.12, 2.69, 7.22], [4.5, 3.75, 9.16], [5.64, 3.36, 6.86], [3.22, 10.41, 0.07], [5.61, 6.6, 5.67], [3.89, 1.15, 4.45], [3.87, 5.26, 7.13], [7.55, 4.84, 9.69], [0.29, 4.22, 3.44], [8.54, 0.17, 4.92], [5.87, 8.94, 1.91], [8.91, 10.48, 9.1], [6.8, 2.71, 0.44], [5.75, 9.78, 7.78], [4.72, 0.79, 8.95], [8.23, 9.48, 2.86], [1.41, 8.72, 0.49], [1.64, 9.08, 5.27], [9.38, 5.94, 7.95], [0.68, 6.12, 0.18], [10.12, 7.88, 1.67]], "P": [[2.87, 8.85, 10.79], [1.54, 0.12, 7.64], [6.28, 5.33, 2.78], [3.57, 3.69, 10.38], [0.59, 8.01, 4.76], [4.55, 10.72, 4.1]], "Si": [[8.66, 4.59, 8.52], [9.8, 9.21, 2.5], [4.58, 6.67, 6.91], [7.51, 9.99, 4.21], [7.59, 4.14, 0.36], [9.68, 6.23, 6.37], [8.77, 1.54, 5.74], [6.98, 7.08, 4.98], [4.27, 3.77, 7.52], [6.62, 9.58, 0.62], [6.14, 8.48, 8.7], [0.19, 7.62, 0.33], [0.13, 3.7, 4.95], [3.38, 0.8, 9.81], [9.95, 1.24, 1.42], [8.81, 8.96, 9.64], [3.05, 9.12, 6.05]]}}, "density": {"method": "The volume that VASP's r²SCAN+rVV10 gave after the learned potential's quench.", "known_error": "It was 4% from the measured density (root mean square) in 45 oxide glasses and dense films.", "g_per_cm3": 2.36}, "thermal_conductivity": {"method": "Calculated by the harmonic theory of Allen and Feldman, in r²SCAN+rVV10 without spin, by our plane-wave PAW DFT code. That relaxed the cell's atoms again at its volume, to 0.003 eV/Å, and found its force constants by perturbation theory, at 500 eV and Γ. They were interpolated to 4×4×4 wavevectors, with the long-ranged forces of the Born charges. A mode's diffusivity sums its couplings to the others by the heat flux, and we gave that sum's delta function a Gaussian's standard deviation of 1.7 meV, which is four spacings of the lower half of the modes. The modes have Bose–Einstein statistics, and the structure is frozen at every temperature. Anharmonicity, the long free paths of sound waves, any electrons' heat and a film's interfaces are left out.", "known_error": "It usually reads low, and it failed its check on films. For about 55 bulk oxide glasses at room temperature, it gave a median 0.8 of the measured value, and 0.65 to 1.1 for eight in ten. About a quarter of those were measured as diffusivities, which we multiplied by our own heat capacities. For 19 oxide and nitride films the median was 0.8 too, but that range was 0.5 to 1.6, and it predicted the changes between one laboratory's films no better than assuming none. In–Zn and In–Ga–Zn oxides read 0.45 to 0.75, and no oxide of Hf or Zr could be checked. Other temperatures are nearly unchecked, and the cold values can be much lower still, as Si₃N₄'s was at 100 K.", "at_300_k_w_per_m_k": 0.781, "along_x_y_and_z_at_300_k_w_per_m_k": [0.799, 0.796, 0.747], "by_temperature_w_per_m_k": {"100 K": 0.387, "150 K": 0.531, "200 K": 0.637, "250 K": 0.718, "300 K": 0.781, "400 K": 0.872, "500 K": 0.934, "600 K": 0.975}}, "dielectric_response": {"method": "Perturbation theory in r²SCAN+rVV10 by our DFT code, on a shifted 2×2×2 mesh, with the ions' part from the harmonic modes at Γ. One soft mode can dominate that part in a cell.", "known_error": "These weren't themselves checked against measurements. In 356 oxide cells both constants were a median 2% above those of a method in VASP, whose static constant erred by about 25% against measured oxides. That one was 1.6 to 1.8 times too high for five of nine films with much La or Zr, and only 0.4 to 0.6 of the four highest measured constants, those of Nb₂O₅, SrTa₂O₆, LaLuO₃ and a bismuth borate.", "electronic_dielectric_constant": 2.27, "static_dielectric_constant": 4.17, "mean_born_charges_e": {"B": 2.28, "O": -1.56, "P": 3.43, "Si": 3.33}}, "run_times": ["r²SCAN+rVV10 relaxation, perturbation theory with a field and Allen–Feldman sums in our DFT code (97 atoms): 391 s on 16 vCPUs (AMD EPYC)."]}